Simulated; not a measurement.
{"formula": "Cu8ZnGe2", "space_group": "Immm", "property": "relaxed structure and formation energy", "method": {"name": "r²SCAN", "program": "dft", "known_error": "On alloys and other crystals with few anions or none in our tests, it missed measured formation enthalpies by 0.05 eV per atom and volumes by 1.5% on average. Its competing phases and elements may have used any of our builds. Put on one zero, their energies agreed within 0.13 meV per atom in nine of ten, but about one magnetic run in fifty ended in another state."}, "notes": ["DFT took every step of the relaxation. No distortion of lower symmetry was looked for, except any that an order of spins or orbitals brings, so the crystal may be unstable against one.", "The hull is built from a list of measured and predicted phases of these elements, in the same method. Most of those were relaxed by a learned potential and then loosely by DFT, which in a few left the potential's cell as it was.", "In our tests the cohesive energies of 22 transition metals missed by 0.4 eV per atom on average, and a compound carries its elements' errors in proportion.", "The states at the Fermi level are averaged over about 0.1 eV.", "A label such as Cu1 counts that element's sites, in the structure's order.", "The formation energy is relative to fcc Cu, hcp Zn and diamond Ge.", "Our list of phases has no other structure of this formula, so none was compared."], "structure": {"cell": {"a": 3.842, "b": 6.493, "c": 11.292}, "sites": [["Cu", "4g", 0, 0.2768, 0], ["Cu", "4i", 0, 0, 0.1588], ["Cu", "8l", 0, 0.2322, 0.3416], ["Zn", "2b", 0, 0.5, 0.5], ["Ge", "4j", 0.5, 0, 0.3233]], "relaxed_in": "r²SCAN", "before_relaxation": {"source": "a calculated one from the Alexandria database", "space_group": "Immm", "cell": {"a": 3.861, "b": 6.725, "c": 11.294}, "sites": [["Cu", "4g", 0, 0.2766, 0], ["Cu", "4i", 0, 0, 0.1586], ["Cu", "8l", 0, 0.2326, 0.3408], ["Zn", "2b", 0, 0.5, 0.5], ["Ge", "4j", 0.5, 0, 0.3228]]}}, "values": {"formation_energy_eV_per_atom": 0.033, "energy_above_hull_meV_per_atom": 61, "cohesive_energy_eV_per_atom": 3.64, "band_gap_eV": 0.0, "states_at_fermi_level_per_eV_per_atom": 0.29, "unenhanced_sommerfeld_coefficient_mJ_per_K2_per_mol_of_atoms": 0.67, "density_g_per_cm3": 8.48, "volume_Å3_per_atom": 12.81, "magnetic_order": "none", "dimensions_of_bonding": 3, "is_polar": false, "nearest_neighbours_Å": {"Cu–Ge": 2.45, "Cu–Zn": 2.49, "Cu–Cu": 2.54}, "neighbours": {"Cu1": "2 Ge at 2.47 Å, 7 Cu (2 at 2.54, 4 at 2.63 and 1 at 2.90 Å) and 2 Zn at 2.63 Å", "Cu2": "8 Cu (2 at 2.54, 2 at 2.56 and 4 at 2.59 Å), 2 Zn at 2.63 Å and 2 Ge at 2.67 Å [cuboctahedron]", "Cu3": "3 Ge (2 at 2.45 and 1 at 2.55 Å), 1 Zn at 2.49 Å and 8 Cu at 2.56 to 3.02 Å", "Zn": "12 Cu (4 at 2.49 and 8 at 2.63 Å) [cuboctahedron]", "Ge": "10 Cu at 2.45 to 2.67 Å"}, "shortest_distances_of_other_pairs_Å": {"Zn–Ge": 3.65, "Zn–Zn": 3.84, "Ge–Ge": 3.84}, "lowest_mixture_of_other_formulas": [{"formula": "Cu", "share_of_atoms": 0.455}, {"formula": "Cu3Zn", "space_group": "Pm-3m", "share_of_atoms": 0.364, "formation_energy_eV_per_atom": -0.076, "structure_is_by_analogy": true}, {"formula": "Ge", "share_of_atoms": 0.182}], "energy_above_that_mixture_meV_per_atom": 61}, "notes_on_the_results": {"notes": ["No lower state came from starting with parallel spins."]}, "run_times": {"relaxation_and_ground_state": ["The learned potential PET-MAD, first guess at the structure, which DFT may not use (11 atoms): 21 s on 4 vCPUs (AMD EPYC).", "r²SCAN single point, 9 runs (11 atoms): from 16 s (72 k-points, spin-polarised) to 40 s (648 k-points) on 4 vCPUs (Intel Xeon), summing to 3.8 min.", "r²SCAN single point (11 atoms, 800 k-points): 16 s on 16 vCPUs (Intel Xeon).", "r²SCAN relaxation, 4 runs (11 atoms): from 21 s (288 k-points, 7 steps) to 36 s (800 k-points, 8 steps) on 16 vCPUs (Intel Xeon), summing to 1.8 min.", "r²SCAN relaxation (11 atoms, 96 k-points, 8 steps): 28 s on 4 vCPUs (Intel Xeon).", "r²SCAN single point with band energies (11 atoms, 324 k-points, bands at 249 k-points): 19 s on 16 vCPUs (Intel Xeon).", "Together these used 57 vCPU-minutes."]}}